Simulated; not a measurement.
{"formula": "V2O2F3", "space_group": "Cc", "property": "relaxed structure and formation energy", "method": {"name": "r²SCAN+U (U = 1 eV on V)", "program": "dft", "known_error": "On oxides and halides with a U in our tests, it missed measured formation enthalpies by 0.03 eV per atom and volumes by 1% on average. Its competing phases and elements may have used any of our builds. Put on one zero, their energies agreed within 0.13 meV per atom in nine of ten, but about one magnetic run in fifty ended in another state."}, "notes": ["A learned potential took the relaxation's first steps, and DFT finished it. No distortion of lower symmetry was looked for, except any that an order of spins or orbitals brings, so the crystal may be unstable against one.", "The hull is built from a list of measured and predicted phases of these elements, in the same method. Most of those were relaxed by a learned potential and then loosely by DFT, which in a few left the potential's cell as it was.", "The energies of the metals with a U, and of O₂, F₂ and Cl₂, each have a shift that is fitted to measured formation enthalpies.", "In our tests on fluorides of Cr and Co, the method favoured the metal's higher valence by about 0.2 eV per metal atom, which bears on the energy above the hull.", "A label such as V1 counts that element's sites, in the structure's order.", "The formation energy is relative to V's fitted energy, O₂'s fitted energy and F₂'s fitted energy.", "Its gap is called direct or indirect in the zone of the magnetic cell, which is twice as large as the crystal's primitive cell and folds its bands.", "In our tests on five chlorides and bromides, the gap in r²SCAN with a U was up to 1.5 eV too narrow. We have tested no fluoride, whose gap may be several eV too narrow.", "r²SCAN+U can choose the wrong magnetic order, or give one to a crystal that really has none."], "caution": "Some of these results are doubtful; see the notes after them.", "structure": {"cell": {"a": 9.677, "b": 5.036, "c": 7.126, "beta": 110.75}, "sites": [["V", "4a", 0, 0.0128, 0], ["V", "4a", 0.0907, 0.4866, 0.2395], ["O", "4a", 0.0036, 0.1676, 0.2675], ["O", "4a", 0.0794, 0.3133, 0.9754], ["F", "4a", 0.1736, 0.1841, 0.656], ["F", "4a", 0.2947, 0.389, 0.3687], ["F", "4a", 0.4174, 0.1865, 0.0814]], "relaxed_in": "r²SCAN+U (U = 1 eV on V)", "before_relaxation": {"source": "a calculated one from the Alexandria database", "space_group": "Cc", "cell": {"a": 9.964, "b": 5.133, "c": 7.243, "beta": 110.62}, "sites": [["V", "4a", 0, 0.0099, 0], ["V", "4a", 0.0943, 0.4876, 0.2413], ["O", "4a", 0.0051, 0.1638, 0.2662], ["O", "4a", 0.0814, 0.3098, 0.9785], ["F", "4a", 0.1727, 0.184, 0.6542], ["F", "4a", 0.2978, 0.3933, 0.37], ["F", "4a", 0.4209, 0.1855, 0.0807]]}}, "values": {"formation_energy_eV_per_atom": -2.845, "energy_above_hull_meV_per_atom": 40, "band_gap_eV": 0.93, "gap_is_direct": false, "least_direct_gap_eV": 0.98, "density_g_per_cm3": 3.9, "volume_Å3_per_atom": 11.6, "magnetic_order": "antiferromagnetic", "kind_of_order_is_decided_in_this_method": true, "net_moment_μB_per_formula_unit": 0.0, "dimensions_of_bonding": 3, "is_polar": true, "nearest_neighbours_Å": {"V–O": 1.73, "V–F": 1.92}, "neighbours": {"V1": "3 O (1 at 1.73, 1 at 1.90 and 1 at 2.05 Å) and 3 F (1 at 1.93, 1 at 1.94 and 1 at 2.00 Å) [VO₃F₃ octahedron, uneven bonds, angles 76 to 101°]", "V2": "3 O (1 at 1.86, 1 at 2.00 and 1 at 2.04 Å) and 3 F (1 at 1.92, 1 at 1.94 and 1 at 2.02 Å) [VO₃F₃ octahedron, angles 76 to 101°]", "O1": "3 V (1 at 1.86, 1 at 1.90 and 1 at 2.05 Å)", "O2": "3 V (1 at 1.73, 1 at 2.00 and 1 at 2.04 Å)", "F1 and F3": "2 V at 1.93 to 2.02 Å (104° apart)", "F2": "2 V at 1.92 and 1.94 Å (150° apart)"}, "shortest_distances_of_other_pairs_Å": {"V–V": 2.88}, "lowest_mixture_of_other_formulas": [{"formula": "V3O5F", "space_group": "Pmn2_1", "share_of_atoms": 0.429, "formation_energy_eV_per_atom": -2.609, "structure_is_from": "the Materials Project"}, {"formula": "V4OF11", "space_group": "C2", "share_of_atoms": 0.381, "formation_energy_eV_per_atom": -3.117, "structure_is_from": "the Materials Project"}, {"formula": "V2OF5", "space_group": "C2", "share_of_atoms": 0.191, "formation_energy_eV_per_atom": -3.04, "structure_is_from": "the Materials Project"}], "energy_above_that_mixture_meV_per_atom": 40}, "notes_on_the_results": {"notes": ["Through its 3 O and 3 F, each V shares edges with 2 V, and corners with 5 V (V–O/F–V 124 to 150°).", "Another structure of this formula, one built by analogy with a form of Nb₂O₂F₃, in space group C2/c, lies 29 meV per atom below the crystal. That structure has a formation energy of −2.874 eV per atom and 10.7 Å³ per atom, and is listed with 14 atoms in its primitive cell. On its own mesh of k-points, that structure's gap is 0.5 eV in r²SCAN+U (a full calculation may find another magnetic order, and a gap that differs by about 1 eV).", "Occupations of the d shells' natural orbitals, out of 1 for each spin, with U = 1 eV on V: V1, majority 0.97, 0.39, 0.34, 0.26, 0.24 and minority 0.28, 0.22, 0.15, 0.14, 0.09; V2, majority 0.95, 0.90, 0.27, 0.21, 0.19 and minority 0.22, 0.18, 0.12, 0.08, 0.07.", "The electrons with a U may settle in several states, and this is the lowest that a search found in this cell."]}, "run_times": {"relaxation_and_ground_state": ["The learned potential PET-OMat, first guess at the structure, which DFT may not use (14 atoms): 10 s on 4 vCPUs (AMD EPYC).", "r²SCAN+U single point, 7 runs: from 18 s (14 atoms, 120 k-points, light settings) to 36 s (14 atoms, 120 k-points, spin-polarised, light settings) on 4 vCPUs (AMD EPYC), summing to 3.1 min.", "r²SCAN+U single point, 13 runs (spin-polarised): from 9 s (14 atoms, 120 k-points, light settings) to 35 s (14 atoms, 240 k-points) on 16 vCPUs (AMD EPYC), summing to 4.2 min.", "r²SCAN+U search for the lowest filling of the orbitals, 2 runs (spin-polarised, light settings): 21 s (28 atoms, 12 k-points) and 52 s (14 atoms, 15 k-points) on 4 vCPUs (AMD EPYC).", "r²SCAN+U relaxation, 9 runs (spin-polarised): from 25 s (14 atoms, 240 k-points, 2 steps) to 92 s (28 atoms, 120 k-points, 7 steps) on 16 vCPUs (AMD EPYC), summing to 6.9 min.", "r²SCAN+U single point with band energies, 2 runs (28 atoms, 120 k-points, spin-polarised): 43 s (bands at 43 k-points) and 75 s (bands at 130 k-points) on 16 vCPUs (AMD EPYC).", "Together these used 3.8 vCPU-hours."]}}